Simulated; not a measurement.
{"formula": "PdAg", "space_group": "Pmmn", "property": "relaxed structure and formation energy", "method": {"name": "r²SCAN", "program": "dft", "known_error": "On alloys and other crystals with few anions or none in our tests, it missed measured formation enthalpies by 0.05 eV per atom and volumes by 1.5% on average. Its competing phases and elements may have used any of our builds. Put on one zero, their energies agreed within 0.13 meV per atom in nine of ten, but about one magnetic run in fifty ended in another state."}, "notes": ["A learned potential took the relaxation's first steps, and DFT finished it. No distortion of lower symmetry was looked for, except any that an order of spins or orbitals brings, so the crystal may be unstable against one.", "The hull is built from a list of measured and predicted phases of these elements, in the same method. Most of those were relaxed by a learned potential and then loosely by DFT, which in a few left the potential's cell as it was.", "In our tests the cohesive energies of 22 transition metals missed by 0.4 eV per atom on average, and a compound carries its elements' errors in proportion.", "The states at the Fermi level are averaged over about 0.1 eV.", "The formation energy is relative to fcc Pd (ferromagnetic in r²SCAN, unlike the real metal; the moments lower that metal by about 10 meV per Pd atom) and fcc Ag."], "structure": {"origin_choice": 2, "cell": {"a": 2.826, "b": 4.008, "c": 5.649}, "sites": [["Pd", "2a", 0.25, 0.25, 0.1216], ["Ag", "2a", 0.25, 0.25, 0.6294]], "relaxed_in": "r²SCAN", "before_relaxation": {"source": "a calculated one from the Alexandria database", "space_group": "Pmmn", "origin_choice": 2, "cell": {"a": 2.859, "b": 4.023, "c": 5.756}, "sites": [["Pd", "2a", 0.25, 0.25, 0.1194], ["Ag", "2a", 0.25, 0.25, 0.6295]]}}, "values": {"formation_energy_eV_per_atom": -0.064, "energy_above_hull_meV_per_atom": 12, "cohesive_energy_eV_per_atom": 3.55, "band_gap_eV": 0.0, "states_at_fermi_level_per_eV_per_atom": 0.36, "unenhanced_sommerfeld_coefficient_mJ_per_K2_per_mol_of_atoms": 0.84, "density_g_per_cm3": 11.12, "volume_Å3_per_atom": 16.0, "magnetic_order": "none", "dimensions_of_bonding": 3, "is_polar": false, "nearest_neighbours_Å": {"Pd–Ag": 2.78}, "neighbours": {"Pd": "6 Ag (1 at 2.78, 4 at 2.83 and 1 at 2.87 Å) and 6 Pd (4 at 2.81 and 2 at 2.83 Å) [cuboctahedron]", "Ag": "6 Pd (1 at 2.78, 4 at 2.83 and 1 at 2.87 Å) and 6 Ag (2 at 2.83 and 4 at 2.85 Å) [cuboctahedron]"}, "lowest_mixture_of_other_formulas": [{"formula": "Pd4Ag5", "space_group": "C2/m", "share_of_atoms": 0.9, "formation_energy_eV_per_atom": -0.076, "structure_is_from": "Alexandria"}, {"formula": "Pd", "share_of_atoms": 0.1}], "energy_above_that_mixture_meV_per_atom": 4}, "notes_on_the_results": {"notes": ["The crystal lies 12 meV per atom above another structure of this formula, one from the Materials Project in space group R-3m. That structure has a formation energy of −0.076 eV per atom and 16.0 Å³ per atom, and is listed with 2 atoms in its primitive cell. On its own mesh of k-points, that structure's gap is zero in r²SCAN.", "No lower state came from starting with parallel spins."]}, "run_times": {"relaxation_and_ground_state": ["The learned potential PET-MAD, first guess at the structure, which DFT may not use (4 atoms): 14 s on 4 vCPUs (AMD EPYC).", "r²SCAN single point, 4 runs (4 atoms): from 7 s (490 k-points, light settings) to 12 s (490 k-points, spin-polarised, light settings) on 4 vCPUs (Intel Xeon), summing to 41 s.", "r²SCAN relaxation (4 atoms, 560 k-points, 5 steps): 13 s on 4 vCPUs (Intel Xeon).", "r²SCAN relaxation (4 atoms, 3,264 k-points, 5 steps): 21 s on 16 vCPUs (Intel Xeon).", "r²SCAN single point with band energies (4 atoms, 700 k-points, bands at 550 k-points): 21 s on 4 vCPUs (Intel Xeon).", "Together these used 12 vCPU-minutes."]}}